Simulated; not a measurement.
{"formula": "Na2BaGeTe4", "space_group": "I-42m", "property": "orbital make-up of the electronic states", "method": {"name": "r²SCAN+rVV10, with Löwdin's projections of the states", "program": "our DFT code", "known_error": "In our tests on 61 crystals, our DFT code and VASP agreed within 0.05 eV on a centre and 1 point on a share nine times in ten, but another choice of orbitals often changes a share by 10 to 60% of itself, and typically moves a centre by 0.1 eV, or by 0.3 for an early metal's d and 0.7 for a metal's p."}, "notes": ["Our DFT code projects the states on free atoms' orbitals, made orthogonal by Löwdin's method, and our own script averages over energy, so counts and shares are approximate.", "A shell's centre is the mean energy of the middle 80% of its filled states, over all its element's atoms, and its marks are the means around their 10% and 90% points. Its count includes its share of the bonds, so a formally empty shell has one too.", "Energies are from the valence-band top, and states are counted down to −17 eV. A shell may have gaps between its marks, so its centre is a mean and needn't be a level. Weight in a distant band can pull a mark far out, and the centre too.", "The shares of the highest filled and the lowest empty state are means over any states that are degenerate with them. Those within 0.3 eV can differ, since a flatter band nearby can outweigh that state.", "The rest of the states lies in shells that aren't named, such as most elements' outer s, or in no orbital, as between the atoms. Most metals' empty p shells aren't projected on, so their neighbours' counts and shares take in part of that weight.", "The empty d shell of Ba is projected on for the shares, and not for the counts.", "The d shell of Ba is wide enough to take in part of the neighbours' states, so its weight in the filled states can be too high.", "These states are calculated without spin–orbit coupling, which would split Ba 5p and Te 5p."], "caution": "The crystal's structure or ground state is in some doubt; see the notes after the results.", "structure": {"cell": {"a": 7.841, "c": 8.383}, "sites": [["Na", "4c", 0, 0.5, 0], ["Ba", "2a", 0, 0, 0], ["Ge", "2b", 0, 0, 0.5], ["Te", "8i", 0.1958, 0.1958, 0.3272]], "relaxed_in": "r²SCAN+rVV10", "starting_structure": "a calculated one, made by putting other elements into a structure from the Materials Project or the Crystallography Open Database and relaxing it with the learned potential PET-OMat"}, "values": {"filled_shells": {"Ba 5p": {"electrons_per_atom": 6.0, "centre_eV": -13.46, "lower_mark_eV": -13.5, "upper_mark_eV": -12.9}, "Ge 4s": {"electrons_per_atom": 1.4, "centre_eV": -9.25, "lower_mark_eV": -12.1, "upper_mark_eV": -7.0}, "Ge 4p": {"electrons_per_atom": 2.5, "centre_eV": null, "lower_mark_eV": null, "upper_mark_eV": -2.3}, "Te 5s": {"electrons_per_atom": 1.8, "centre_eV": -10.55, "lower_mark_eV": -12.0, "upper_mark_eV": -7.4}, "Te 5p": {"electrons_per_atom": 4.8, "centre_eV": -1.97, "lower_mark_eV": -4.1, "upper_mark_eV": -0.7}}, "shares_within_0.3_eV_of_the_valence_band_top_percent": {"Te 5p": 98, "the rest": 1}, "shares_within_0.3_eV_of_the_conduction_band_bottom_percent": {"Te 5p": 49, "Ge 4s": 31, "Ba 5d": 11, "Ge 4p": 1, "the rest": 8}, "shares_of_the_highest_filled_state_percent": {"Te 5p": 99, "the rest": 1}, "shares_of_the_lowest_empty_state_percent": {"Te 5p": 46, "Ge 4s": 32, "Ba 5d": 13, "the rest": 9}}, "ground_state": {"method": "r²SCAN+rVV10", "program": "our DFT code", "energy_above_hull_meV_per_atom": 10, "magnetic_order": "none"}, "notes_on_the_results": {"notes": ["Part of Ge 4p lies far down, among the s bands, which pull its lower mark down to −10.7 eV, and can pull its centre too, which comes out at −4.74 eV, so neither is given as a value.", "The highest energy at which Ba 5p holds most of the states is −13.41 eV, and the next band begins 1.05 eV above that.", "The remaining notes are on the crystal's structure and ground state.", "In r²SCAN+rVV10, a gap as narrow as this crystal's is often half the real one, or less."]}, "run_times": {"this_property": ["Our DFT code, r²SCAN+rVV10 single point with density of states, 2 runs (8 atoms, 6×6×6 k-mesh, 10×10×10 k-mesh for the density of states): 24 to 51 s each on 16 vCPUs (Intel Xeon).", "Of these, the runs added for the analysis of the shells (methods run: r²SCAN+rVV10) used 6.4 vCPU-minutes.", "Of these, the runs added for the analysis of the band edges (methods run: r²SCAN+rVV10) used 14 vCPU-minutes.", "A calculation may also rest on runs that weren't added for it."]}}